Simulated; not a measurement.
{"material": "amorphous Ge₄₄Si₂₃Se₃₃", "nominal_atomic_percent": {"Ge": 44.0, "Se": 33.0, "Si": 23.0}, "how_its_cells_were_made": "A learned potential (a NEP) cooled 6 melts of about 100 atoms (starting temperature 1200 K) at 0.7 K/ps, under 0.3 GPa, and another, PET-MAD, annealed them. VASP, in r²SCAN+rVV10 without spin, then relaxed each glass's atoms and volume at 0 K. The melts were cooled under a load, which was chosen to bring six trial glasses near their measured densities. So fast a quench leaves more disorder than a real glass has, and the composition may really crystallise or unmix.", "cells": 6, "density": {"method": "The volume that VASP's r²SCAN+rVV10 gave after the learned potential's quench.", "known_error": "It was about 4% under the measured density in 32 chalcogenide glasses and films.", "g_per_cm3": 4.28}, "thermal_conductivity": {"method": "Calculated by the harmonic theory of Allen and Feldman, in r²SCAN+rVV10 without spin, by our plane-wave PAW DFT code. That relaxed each cell's atoms again at its volume, to 0.003 eV/Å, and found its force constants by perturbation theory, at 300 eV and Γ. They were interpolated to 4×4×4 wavevectors, with the long-ranged forces of the Born charges. Those forces are left out in cells 1 and 4, where the filled and empty levels at that k-point, which may be a defect's, lie within 0.5 eV, and the levels there are smeared by 0.05 eV. A mode's diffusivity sums its couplings to the others by the heat flux, and we gave that sum's delta function a Gaussian's standard deviation of 0.54 to 0.57 meV, which is four spacings of the lower half of the modes. The modes have Bose–Einstein statistics, and the structure is frozen at every temperature. Anharmonicity, the long free paths of sound waves, any electrons' heat and a film's interfaces are left out.", "known_error": "It usually reads low, and it failed its check on changes. For about 35 chalcogenide glasses and films at room temperature, it gave a median of about 0.75 of the measured value, and 0.6 to 1.15 for eight in ten. Most bulk selenides read about 0.7, as did Ge₂Sb₂Te₅, the best-measured film, while one laboratory's films and two Te-rich glasses mostly read high. It followed the changes among bulk Ge–Ga–Se glasses, but among like tellurides it did worse than assuming none. Other temperatures are unchecked, and many such glasses soften or crystallise below 600 K.", "numerical_tests": "In tests on about ten chalcogenide cells, another k-point moved the value at 300 K by up to 4%, and the recommended 500 eV by about 1% at most. Leaving out the Born charges' forces lowered it by 2 to 6%. VASP's force constants, with our own sum, gave 7% more in one cell. Twice the atoms moved GeSe₂'s by −1 ± 3%.", "at_300_k_w_per_m_k": 0.248, "its_standard_error_over_the_cells": 0.009, "by_cell_at_300_k_w_per_m_k": {"1": 0.205, "2": 0.253, "3": 0.257, "4": 0.259, "5": 0.255, "6": 0.258}, "thermal_diffusivity_at_300_k_mm2_per_s": 0.164, "by_temperature_w_per_m_k": {"100 K": 0.209, "150 K": 0.23, "200 K": 0.24, "250 K": 0.245, "300 K": 0.248, "400 K": 0.251, "500 K": 0.252, "600 K": 0.253}}, "minimum_thermal_conductivity": {"method": "Cahill and Pohl's formula, for comparison, with the speeds of sound from Voigt's averages of VASP's r²SCAN+rVV10 elastic constants. For those a learned potential proposed how the ions follow a strain.", "known_error": "It reads high. For about 35 chalcogenides, the value at 300 K was a median 1.3 times the measured one, and 1.1 to 2.1 for eight in ten. Such cells' Young's moduli average about 14% under the measured ones, so the speeds are probably a little low.", "longitudinal_and_transverse_speeds_km_per_s": [3.78, 2.18], "at_300_k_w_per_m_k": 0.51, "at_high_temperature_w_per_m_k": 0.53}, "thermodynamics": {"method": "Our harmonic sums over the same r²SCAN+rVV10 modes of our DFT code, at constant volume.", "known_error": "They weren't checked against measurements. They leave out anharmonicity, expansion, the glass transition and the configurational entropy.", "heat_capacity_j_per_g_k": {"100 K": 0.224, "150 K": 0.284, "200 K": 0.318, "250 K": 0.339, "300 K": 0.352, "400 K": 0.366, "500 K": 0.373, "600 K": 0.377}, "vibrational_entropy_at_300_k_j_per_k_and_mole_of_atoms": 33.5, "zero_point_energy_mev_per_atom": 36.5}, "vibrations": {"method": "Our sums over the same harmonic r²SCAN+rVV10 modes and Allen–Feldman diffusivities of our DFT code, with the cells pooled. A participation ratio is 1 where all atoms share a mode's energy equally.", "known_error": "They weren't checked against measurements. In four cells of various glasses, VASP's wavenumbers agreed within about 5 cm⁻¹ (root mean square). So small a cell describes the lowest band poorly, and overstates a localised mode's participation ratio.", "columns": ["per cent of the modes", "their mean diffusivity in mm²/s", "per cent of the conductivity at 300 K", "their mean participation ratio at Γ", "per cent of the infrared intensity at Γ, by the Born charges of cells 2, 3, 5 and 6"], "by_wavenumber_per_cm": {"0 to 50": [6.7, 0.498, 22.2, 0.28, 1.6], "50 to 100": [23.0, 0.272, 41.3, 0.43, 7.3], "100 to 150": [16.4, 0.179, 19.1, 0.42, 6.8], "150 to 200": [10.7, 0.135, 9.1, 0.3, 10.6], "200 to 250": [12.5, 0.062, 4.7, 0.22, 13.1], "250 to 300": [10.3, 0.033, 2.0, 0.15, 9.7], "300 to 350": [3.6, 0.012, 0.2, 0.06, 6.4], "350 to 400": [8.0, 0.022, 0.9, 0.07, 26.3], "400 to 450": [5.8, 0.017, 0.5, 0.06, 12.8], "450 to 500": [2.2, 0.005, 0.1, 0.04, 4.3], "500 to 550": [0.9, 0.001, 0.0, 0.03, 1.2]}}, "dielectric_response": {"method": "Perturbation theory in r²SCAN+rVV10 by our DFT code, on one shifted k-point, with the ions' part from the harmonic modes at Γ. One soft mode can dominate that part in a cell, so these are medians over cells 2, 3, 5 and 6.", "known_error": "These weren't checked against measurements, and defect levels in a quenched cell's gap can inflate them. In 99 chalcogenide cells the electronic constant was a median 6% above that of a method in VASP, and the static one 9%. In cells 2, 3, 5 and 6, the program warned that the k-points may be too few for this response.", "electronic_dielectric_constant": 13.1, "static_dielectric_constant": 18.3, "mean_born_charges_e": {"Ge": 0.68, "Se": -1.81, "Si": 1.29}}, "run_times": ["r²SCAN+rVV10 relaxation, perturbation theory and Allen–Feldman sums in our DFT code, 2 runs (100 atoms): 636 to 674 s each on 16 vCPUs (AMD EPYC).", "r²SCAN+rVV10 relaxation, perturbation theory with a field and Allen–Feldman sums in our DFT code, 4 runs (100 atoms): 451 to 879 s each on 16 vCPUs (AMD EPYC)."]}